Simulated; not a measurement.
{"formula": "MnRh5Zn6", "space_group": "Immm", "property": "plasma frequency and Fermi velocity", "method": {"name": "r²SCAN", "program": "The DFT code and BoltzTraP2 26.3.1", "known_error": "In our tests on 28 metals, its plasma frequencies missed the measured ones by 13% in the median and were mostly too high, most of all in the magnets Fe and FeSn, at 1.7 and 2.6 times the measured."}, "notes": ["BoltzTraP2 interpolated the bands from 11144 irreducible k-points. The sums over the Fermi surface are at 300 K, without spin–orbit coupling. The plasma frequency is Drude's, unscreened. All electrons are taken to have one mean free path λ, which isn't calculated. Correlations that make electrons heavier are left out.", "These are the figures of the magnetic order that is given, and can change much with that order.", "The remaining notes are on the crystal's structure and ground state.", "r²SCAN can give a metal moments that are too large, or that the real one lacks, and can choose the wrong order."], "values": {"plasma_frequency_eV": 4.23, "rms_fermi_velocity_1e5_m_per_s": 5.62, "resistivity_times_mean_free_path_1e-16_ohm_m2": 16.8, "lowest_plasma_frequency_eV": 3.97, "highest_plasma_frequency_eV": 4.51, "resistivity_times_mean_free_path_along_best_axis_1e-16_ohm_m2": 15.0, "resistivity_times_mean_free_path_along_worst_axis_1e-16_ohm_m2": 18.9}, "structure": {"cell": {"a": 4.217, "b": 6.047, "c": 12.669}, "sites": [["Mn", "2a", 0, 0, 0], ["Rh", "2d", 0.5, 0, 0.5], ["Rh", "4i", 0, 0, 0.3323], ["Rh", "4j", 0.5, 0, 0.1542], ["Zn", "4h", 0, 0.2327, 0.5], ["Zn", "8l", 0, 0.2583, 0.1724]], "relaxed_in": "r²SCAN", "starting_structure": "a calculated one from the Alexandria database"}, "ground_state": {"method": "r²SCAN", "program": "dft", "energy_above_hull_meV_per_atom": 0, "magnetic_order": "antiferromagnetic"}, "notes_on_the_results": {"notes": ["The plasma frequency is 4.51 eV along a, 4.19 along c and 3.97 along b, with a root mean square of 4.23. On their own k-mesh, these sums have 0.29 states per eV and atom at the Fermi level.", "The resistivity times λ is 15.0 × 10⁻¹⁶ Ω m² along a, 17.0 along c and 18.9 along b, with a harmonic mean of 16.8."]}, "run_times": {"this_property": ["r²SCAN single point with band energies, 56 runs (24 atoms, 256 k-points, spin-polarised): from 66 s (bands at 77 k-points) to 3.6 min (bands at 339 k-points) on 16 vCPUs (AMD EPYC), summing to 2.5 h.", "BoltzTraP2, band interpolation and Boltzmann transport, 4 runs (24 atoms, 16 bands): from 4 s (77 irreducible k-points) to 12 s (1,459 irreducible k-points) on 4 vCPUs (AMD EPYC), summing to 28 s.", "BoltzTraP2, band interpolation and Boltzmann transport, 2 runs (24 atoms, 16 bands): 64 s (4,069 irreducible k-points) and 4.6 min (11,144 irreducible k-points) on 32 vCPUs (AMD EPYC).", "Together these used 43 vCPU-hours."]}}